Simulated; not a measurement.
{"formula": "Rb3GeF7", "space_group": "P4/mbm", "property": "band gap", "method": {"name": "HSE06, without phonons or spin–orbit coupling, but for the values that name the coupling", "program": "dft"}, "structure": {"cell": {"a": 8.002, "c": 5.893}, "sites": [["Rb", "2a", 0, 0, 0], ["Rb", "4h", 0.1911, 0.6911, 0.5], ["Ge", "2d", 0, 0.5, 0], ["F", "2b", 0, 0, 0.5], ["F", "4g", 0.159, 0.659, 0], ["F", "8k", 0.3885, 0.8885, 0.2188]], "relaxed_in": "r²SCAN", "starting_structure": "a calculated one from the Materials Project"}, "values": {"band_gap_eV": 7.0, "gap_type": "direct", "valence_top_at": "Γ", "conduction_bottom_at": "Γ", "least_direct_gap_eV": 7.0, "band_gap_with_spin_orbit_eV": 6.99}, "ground_state": {"method": "r²SCAN", "program": "dft", "energy_above_hull_meV_per_atom": 0, "band_gap_eV": 5.67, "magnetic_order": "none"}, "notes_on_the_results": {"notes": ["The gap with spin–orbit coupling is HSE06's, less the 0.01 eV that the coupling takes from the gap in r²SCAN on this structure."], "on_the_method": {"known_error": "In our tests on 19 halides to which it gave over 6 eV, HSE06 was 2 eV narrower than the measured gap on average."}}, "run_times": {"this_property": ["HSE06 single point (22 atoms, 16 k-points): 14 s on 16 vCPUs (Intel Xeon).", "r²SCAN+SOC single point with band energies (22 atoms, 24 k-points, with a search for the band edges over many further k-points): 16 s on 16 vCPUs (Intel Xeon).", "Together these used 8.0 vCPU-minutes.", "Of these, the runs added for a study of the band edges with spin–orbit coupling (methods run: r²SCAN+SOC) used 4.3 vCPU-minutes.", "A calculation may also rest on runs that weren't added for it."]}}